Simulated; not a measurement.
{"formula": "IrTe2", "space_group": "P-3m1", "property": "one free layer's structure and bands, and the energy to peel it off the crystal", "method": {"name": "r²SCAN+rVV10", "program": "dft", "known_error": "In our tests its exfoliation energies lay within the wide scatter of measurements for three crystals and 35% under the one measurement for a fourth, and of gapless layers only graphene has been compared, whose work function it put 0.3 eV too low."}, "notes": ["Energies are for each Å² that the layer has in the crystal.", "The layer's values leave out spin–orbit coupling.", "The shortest contact between the crystal's layers is Te–Te.", "The layer was relaxed with about 14 Å of vacuum between its images, keeping its symmetry, and wasn't tested for distortions or unstable vibrations. Its cell is converged to about 0.3% by its stress, with any steps made between relaxations in fixed cells.", "The space group and the ground state are the bulk crystal's, as are the sizes of the errors in the later notes, though their warnings about the method hold for the layer too.", "The remaining notes are on the crystal's structure and ground state.", "A real form can lie above another if it is made at high pressure or temperature. DFT can also misrank two forms, as r²SCAN puts rutile above anatase, and hcp Co above bcc."], "values": {"exfoliation_energy_meV_per_Å2": 47.7, "exfoliation_energy_meV_per_atom": 214, "layer_band_gap_eV": 0.0, "layer_states_at_fermi_level_per_eV_per_atom": 0.81, "layer_work_function_eV": 5.13, "layer_magnetic_order": "none", "layer_thickness_between_outermost_nuclei_Å": 2.95, "layer_strain_when_freed_percent": -3.1, "layer_spacing_in_the_crystal_Å": 5.43, "shortest_contact_between_layers_Å": 3.53}, "structure": {"free_layer": {"layer_group_in_its_standard_setting": "p-3m1", "cell": {"a": 3.822, "b": 3.822, "gamma": 120.0}, "columns": ["element", "x", "y", "height_Å"], "atoms": [["Ir", 0.0, 0.0, 0.0], ["Te", 0.3333, 0.6667, -1.474], ["Te", 0.6667, 0.3333, 1.474]], "relaxed_in": "r²SCAN+rVV10"}, "bulk_crystal": {"cell": {"a": 3.942, "c": 5.427}, "sites": [["Ir", "1a", 0, 0, 0], ["Te", "2d", "1/3", "2/3", 0.2519]], "relaxed_in": "r²SCAN+rVV10", "starting_structure": "a calculated one from the Materials Project"}}, "ground_state": {"method": "r²SCAN+rVV10", "program": "dft", "energy_above_hull_meV_per_atom": 37, "magnetic_order": "none"}, "notes_on_the_results": {"notes": ["The remaining notes are on the crystal's structure and ground state.", "The crystal lies 37 meV per atom above another structure of this formula, one from the Materials Project in space group C2/m."]}, "run_times": {"this_property": ["r²SCAN+rVV10 single point, 9 runs (3 atoms): from 7 s (225 k-points, cell with vacuum) to 25 s (2,352 k-points) on 4 vCPUs (AMD EPYC), summing to 2.3 min.", "r²SCAN+rVV10 single point (3 atoms, 2,352 k-points): 15 s on 16 vCPUs (AMD EPYC).", "r²SCAN+rVV10 relaxation in a fixed cell, 4 runs (3 atoms, 196 k-points, cell with vacuum, 4 steps): 9 to 12 s each on 4 vCPUs (AMD EPYC), summing to 41 s.", "r²SCAN+rVV10 single point with band energies (3 atoms, 225 k-points, bands at 141 k-points, cell with vacuum): 13 s on 4 vCPUs (AMD EPYC).", "Together these used 17 vCPU-minutes."]}}